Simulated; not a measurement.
{"formula": "HfRh3", "space_group": "Pm-3m", "property": "sound speeds, the Debye temperature, and rough estimates of the thermal conductivity", "method": {"name": "Christoffel's equation for sound, starting from the crystal as relaxed in SCAN", "program": "VASP 6.6.1", "run_in": "SCAN", "by_quantity": ["Debye temperature, longitudinal speed of sound, transverse speed of sound: SCAN, from the elastic constants"], "in_general": "The elastic constants, from strained cells in the ground state's own method, give the speeds and the Debye temperature. Cahill's model gives the conductivity of a glass, and Slack's formula a rough one for the crystal, with no scattering calculated and the anharmonicity guessed from Poisson's ratio. In our test on 51 measured crystals, with r²SCAN's elastic constants, Slack's was typically off by a factor of 2.6, either way. The ground state's own program gives the stresses. Our own scripts fit the elastic constants to them, and apply the published formulas."}, "structure": {"cell": {"a": 3.892}, "sites": [["Hf", "1a", 0, 0, 0], ["Rh", "3c", 0, 0.5, 0.5]], "relaxed_in": "SCAN", "starting_structure": "a measured one from the Crystallography Open Database"}, "values": {"longitudinal_sound_speed_of_a_polycrystal_in_km/s": 5.61, "shear_sound_speed_of_a_polycrystal_in_km/s": 3.12, "Debye_mean_of_the_sound_speeds_in_km/s": 3.45, "highest_sound_speed_in_any_direction_in_km/s": 5.93, "lowest_sound_speed_in_any_direction_in_km/s": 2.58, "acoustic_impedance_of_a_polycrystal_in_MRayl": 76.9, "Debye_temperature_from_the_elastic_constants_in_K": 418, "least_lattice_thermal_conductivity_at_300_K_by_Cahill's_model_in_W/(m_K)": 0.96, "lattice_thermal_conductivity_at_300_K_by_Slack's_formula_in_W/(m_K)": null}, "notes_on_the_results": {"notes": ["Sound, from the elastic constants by VASP's SCAN: in a polycrystal 5.61 km/s lengthwise and 3.12 in shear, from a bulk modulus of 254 GPa, a shear modulus of 133 GPa and a density of 13.72 g/cm³. Its acoustic impedance is 76.9 MRayl.", "The three waves' speeds in km/s are 5.23, 3.53 and 3.53 along a. Over all directions they range from 2.58 to 5.93.", "Debye temperature: 418 K, from a mean speed of 3.45 km/s, which is over the single crystal's directions and weights the slowest waves most.", "Cahill's model gives 0.96 W/(m K) at 300 K for the conductivity that its lattice would have as a glass, which is roughly the least that it could have.", "In SCAN it is a metal, whose electrons carry and scatter heat, so Slack's estimate is left out."]}, "run_times": {"this_calculation": ["The learned potential PET-OMat, finite-difference Hessian to precondition DFT's relaxation, 2 runs (4 atoms): 1 s each on 4 vCPUs (AMD EPYC).", "VASP, SCAN relaxation in a fixed cell for the elastic constants, 2 runs (4 atoms, 19×19×19 k-mesh, 1 step): 5.8 min each on 32 vCPUs.", "Together these used 6.2 vCPU-hours."]}}